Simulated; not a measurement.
{"formula": "CaP", "space_group": "P-62m", "property": "point defect", "of": {"defect": "O on P's site", "site": ["P", "4h", "1/3", "2/3", 0.2007]}, "method": {"name": "r²SCAN supercell at one k-point, searched from several starting structures in PBEsol, corrected for its size, and set against HSE06's band edges", "program": "VASP 6.6.1, with our DFT code for the band edges and the permittivity, and pydefect 0.10.1 for the correction"}, "notes": ["Charges from +1 to −1 were calculated, in a supercell of 48 atoms whose images lie 9.5 Å apart. There, at one mean-value k-point, away from Γ, VASP relaxed eleven defect structures with PBEsol, and then, with r²SCAN, the best at each charge that the defect held. A relaxation stops, often at its first step in the second functional, once it is predicted to gain under 4 meV more in the first or 8 meV in the second, and that gain is counted. One that runs out of steps may have up to 50 meV left. The size correction (after Kumagai and Oba) uses a static permittivity of 10.0 to 15.3 by axis. Of two sites it is on the one that is lowest at a charge of +1, by 0.22 eV in PBEsol. Its other charges were started only there, and on another site its levels may differ.", "O₂ is taken as no richer than at 1000 K and 1 bar, and all else is at 0 K.", "Only the nearest neighbours are listed, so longer bonds may be left out."], "structure": {"cell": {"a": 7.638, "c": 5.724}, "sites": [["Ca", "3f", 0.3083, 0, 0], ["Ca", "3g", 0.6428, 0, 0.5], ["P", "2e", 0, 0, 0.3042], ["P", "4h", "1/3", "2/3", 0.2007]], "relaxed_in": "r²SCAN", "starting_structure": "a calculated one from the Materials Project"}, "values": {"host_band_gap_eV": 1.0, "stable_charges": [0, -1], "transition_levels": [{"charges": "0/-1", "above_valence_band_eV": 0.05, "below_conduction_band_eV": 0.95, "kind": "shallow acceptor"}], "formation_energy_with_fermi_level_at_valence_band_top_eV": {"+1": 2.28, "0": 2.22, "-1": 2.28}, "formation_energy_with_fermi_level_in_mid_gap_eV": 1.77, "growth_for_these_energies": {"favours_the_defect": "most", "chemical_potentials_from_elements_at_0_K_eV": {"O": -4.28, "P": -0.41}, "in_equilibrium_with": ["solid CaO from the Materials Project"]}}, "ground_state": {"method": "r²SCAN", "program": "our DFT code", "energy_above_hull_meV_per_atom": 0, "magnetic_order": "none"}, "notes_on_the_results": {"notes": ["Aligned by the mean electrostatic potential, HSE06's valence-band top lies 0.22 eV below r²SCAN's, and its conduction-band bottom 0.18 eV above r²SCAN's, whose gap is 0.61 eV with the supercell's settings. Unless it is said below, a deep level stays put while those edges move, so its depth changes by that edge's shift.", "The level (0/−1) is shallow: no deeper state of its hole was found by a search that began in PBEsol, and a hydrogen-like model with a calculated band mass of 0.53 free-electron masses binds it by roughly 0.054 eV. No positive state was found to be stable in the gap (though +1 misses by only 0.06 eV).", "At a charge of −1, it has 3 Ca at 2.31 to 2.38 Å and 1 P at 2.80 Å, where P had 1 P at 2.30 Å (of which 1 P is now 3.29 Å away), and lies 0.8 Å off the site.", "At a charge of +1 it or the atoms near it can rearrange, but the best such structure that was found misses being stable by 0.06 eV where it comes nearest: it has 1 P at 1.77 Å, where P had 1 P at 2.30 Å, and lies 0.8 Å off the site.", "The remaining notes are on the crystal's structure and ground state.", "At its size, the gap in r²SCAN is typically 20 to 40% too narrow, by our tests, and can be under half the real one."], "on_the_method": {"known_error": "Twenty donors' levels were 0.15 eV from measured ones on average, but the seven deeper than 0.1 eV were 0.4 off and the worst 1.4; formation energies were 0.5 eV off for Schottky and Frenkel pairs, nearly all in halides, and a like calculation of neutral oxygen vacancies was 0.8 eV off."}}, "run_times": {"this_property": ["Our DFT code, r²SCAN single point (12 atoms, 36 k-points): 12 s on 4 vCPUs (Intel Xeon).", "Our DFT code, HSE06 single point with band energies (12 atoms, 80 k-points, bands at 2 k-points): 78 s on 16 vCPUs (Intel Xeon).", "Our DFT code, r²SCAN single point with band energies (12 atoms, 80 k-points, bands at 4 k-points): 11 s on 4 vCPUs (Intel Xeon).", "Our DFT code, r²SCAN DFPT Γ-point phonons, permittivity and Born charges with their ground state (12 atoms, 96 k-points, 288-point k-mesh for the density and further k-points of its own for the field's response): 81 s on 16 vCPUs (AMD EPYC).", "pydefect, finite-size charge corrections, 12 runs: 2 to 4 s each on 4 vCPUs (AMD EPYC), summing to 32 s.", "Its runs, timed or not, include those on the perfect crystal, and any on an element, but not those behind its hull of competing phases."]}}